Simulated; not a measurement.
{"formula": "Ba2ZnUO6", "space_group": "Fm-3m", "property": "Seebeck coefficient against doping and temperature", "of": {"carriers": "holes"}, "method": {"name": "Boltzmann equation at a constant relaxation time, on HSE06's bands with spin–orbit coupling, as our own script fitted them to its levels and r²SCAN's", "program": "The DFT code and BoltzTraP2 26.3.1", "known_error": "In our only tests with gaps over 1 eV in r²SCAN, on three oxides and TiCoSb, whose gaps reach 2.2 eV, it fell short of all 14 measured coefficients, typically by a third."}, "notes": ["BoltzTraP2 interpolated the bands from 58 k-points that symmetry leaves distinct, and misses further points near the edges by about 1 meV.", "Each mass is that of one parabolic band with as many holes and the same conductivity or Seebeck coefficient.", "While one sign of carrier conducts, the coefficient depends on how the relaxation time changes with energy, and not on its length. The second set of values has scattering in proportion to the density of states, which in doped crystals missed measurements by more, nearly always falling short, and sometimes had the wrong sign.", "Doping only moves the Fermi level in the static crystal's bands, which is crude at 10²¹ per cm³. Phonon drag and polarons are left out, and whether the crystal can be so doped or so heated isn't calculated.", "The remaining notes are on the crystal's structure and ground state.", "Where empty 5f levels set the gap, that in r²SCAN can be far narrower than a hybrid functional's, and we haven't tested it against measurement.", "With spin–orbit coupling a gap in r²SCAN is usually too narrow, so it needn't be nearer the real one than the gap without."], "caution": "Some of these results are doubtful; see the notes after them.", "values": {"net_doping_per_cm3": [1e+18, 1e+19, 1e+20, 1e+21], "seebeck_coefficient_microvolt_per_K": {"300 K": [666, 468, 274, 113], "600 K": [758, 560, 362, 174], "900 K": [795, 597, 398, 202]}, "seebeck_coefficient_with_scattering_by_density_of_states_microvolt_per_K": {"300 K": [603, 405, 213, 61], "600 K": [703, 505, 309, 134], "900 K": [760, 561, 364, 178]}, "conductivity_over_relaxation_time_1e18_per_ohm_m_s": {"300 K": [0.019, 0.19, 1.9, 17], "600 K": [0.016, 0.16, 1.6, 15], "900 K": [0.014, 0.14, 1.4, 13]}, "fermi_level_below_the_valence_band_top_eV": {"300 K": [-0.14, -0.08, -0.01, 0.08], "600 K": [-0.33, -0.21, -0.09, 0.05], "900 K": [-0.55, -0.37, -0.19, 0.01]}, "conductivity_mass_in_electron_masses": {"300 K": [1.5, 1.5, 1.5, 1.7], "600 K": [1.8, 1.8, 1.8, 1.9], "900 K": [2.0, 2.0, 2.0, 2.2]}, "seebeck_mass_in_electron_masses": {"300 K": [3.8, 3.8, 3.8, 4.2], "600 K": [3.9, 3.9, 3.9, 3.8], "900 K": [3.4, 3.4, 3.4, 3.3]}, "highest_power_factor_over_relaxation_time_1e10_W_per_m_K2_s": {"300 K": 21, "600 K": 45, "900 K": 53}, "doping_at_that_power_factor_per_cm3": {"300 K": 9e+20, "600 K": 1e+21, "900 K": 1e+21}, "seebeck_coefficient_at_that_power_factor_microvolt_per_K": {"300 K": 121, "600 K": 174, "900 K": 202}, "gap_of_these_bands_eV": 3.27}, "structure": {"cell": {"a": 8.398}, "sites": [["Ba", "8c", 0.25, 0.25, 0.25], ["Zn", "4a", 0, 0, 0], ["U", "4b", 0.5, 0.5, 0.5], ["O", "24e", 0.2523, 0, 0]], "relaxed_in": "r²SCAN", "starting_structure": "a calculated one from the Materials Project"}, "ground_state": {"method": "r²SCAN", "program": "dft", "energy_above_hull_meV_per_atom": 5, "magnetic_order": "none"}, "notes_on_the_results": {"notes": ["The bands are r²SCAN's, corrected by a fit to HSE06's own levels at 52 k-points. Near the edges the fit misses a point that is left out of it by about 1 meV, on average.", "The bands have a gap of 3.27 eV, against a gap of 1.63 eV in r²SCAN with spin–orbit coupling. HSE06 places f bands only roughly, so these results would be unreliable if the narrow f bands of U lay near a band edge, which this calculation doesn't tell.", "Within 0.3 eV of their top, the valence bands have maxima at L (4 valleys). Valleys with a barrier of under 15 meV between them count as one.", "The highest power factor is sought among the dopings of 10¹⁷ to 10²¹ per cm³ that give the coefficient the carriers' own sign, and leave the Fermi level within 0.5 eV of the gap. At 600 and 900 K it is still rising at one of those limits."]}, "run_times": {"this_property": ["r²SCAN+SOC single point with band energies, 2 runs (10 atoms, 4×4×4 k-mesh): 9 s (bands at 20 k-points) and 19 s (bands at 74 k-points) on 16 vCPUs (AMD EPYC).", "r²SCAN+SOC single point with band energies (10 atoms, 4×4×4 k-mesh, bands at 4 k-points): 10 s on 4 vCPUs (AMD EPYC).", "Gaussian-process model of a hybrid's correction to the bands, 3 runs: 1 s each on 4 vCPUs (AMD EPYC), summing to 3 s.", "HSE06+SOC single point with band energies, 2 runs (10 atoms, 3×3×3 k-mesh, light settings): 6.1 min (bands at 28 k-points) and 6.7 min (bands at 20 k-points) on 16 vCPUs (AMD EPYC).", "BoltzTraP2, band interpolation and Boltzmann transport (10 atoms, 8 bands, 58 irreducible k-points): 6 s on 4 vCPUs (AMD EPYC).", "BoltzTraP2, band interpolation and search for valleys (10 atoms, 8 bands, 58 irreducible k-points): 2 s on 4 vCPUs (AMD EPYC).", "Together these used 3.6 vCPU-hours."]}}